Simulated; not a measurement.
{"material": "amorphous Ga₄₀In₃₂Zn₂₈ oxide", "nominal_atomic_percent": {"Ga": 16.95, "In": 13.56, "O": 57.63, "Zn": 11.86}, "how_its_cells_were_made": "The learned potential PET-MAD-S 1.6 cooled 6 melts of about 98 atoms (starting temperature 3100 to 3700 K) at 69 to 81 K/ps, with its pressure corrected to DFT's, to 45% of their starting temperature, and then to 300 K in a few ps. VASP, in r²SCAN+rVV10 without spin, then relaxed each glass's atoms and volume at 0 K. Springs kept the hot anions from pairing. So fast a quench leaves more disorder than a real glass has, and the composition may really crystallise or unmix.", "cell": "Number 1 of 6. One cell's values scatter about the glass's.", "atoms_in_the_cell": {"Ga": 17, "In": 13, "O": 57, "Zn": 12}, "structure": {"method": "A learned potential's quench, last relaxed in r²SCAN+rVV10 by our DFT code.", "cubic_cell_side_angstrom": 10.689, "positions_angstrom": {"Ga": [[5.55, 9.86, 2.59], [5.13, 3.27, 6.16], [1.46, 8.63, 7.29], [0.93, 0.43, 0.87], [8.5, 5.14, 9.89], [9.26, 2.66, 1.05], [0.98, 9.87, 3.88], [5.84, 6.62, 3.37], [8.54, 7.24, 1.65], [4.23, 9.65, 8.42], [9.52, 8.92, 5.97], [10.34, 6.5, 8.04], [5.51, 5.27, 8.72], [0.44, 3.36, 9.47], [9.55, 9.16, 10.03], [3.04, 7.68, 2.39], [7.92, 1.37, 5.56]], "In": [[8.57, 4.61, 3.38], [3.74, 9.47, 5.34], [6.47, 2.2, 2.97], [7.65, 5.69, 6.32], [2.05, 1.43, 6.72], [4.35, 6.49, 6.32], [5.34, 7.54, 0.16], [2.53, 5.82, 9.36], [0.48, 5.65, 1.63], [7.03, 0.37, 10.33], [3.4, 4.44, 3.46], [7.26, 8.61, 8.02], [8.9, 10.38, 2.7]], "O": [[6.6, 2.24, 9.52], [8.91, 2.21, 6.91], [6.68, 8.86, 10.02], [3.99, 2.81, 10.54], [6.31, 2.28, 5.14], [9.43, 6.12, 0.41], [7.7, 3.52, 1.81], [6.08, 6.72, 7.64], [3.82, 5.18, 7.9], [5.9, 0.66, 1.52], [4.3, 4.65, 5.28], [10.24, 3.7, 2.32], [1.04, 2.82, 5.53], [9.2, 7.84, 8.8], [6.9, 5.47, 4.34], [1.46, 4.58, 0.0], [6.75, 6.86, 1.77], [1.23, 7.42, 8.76], [2.67, 10.17, 7.52], [10.01, 9.19, 4.22], [8.7, 0.92, 0.93], [1.43, 5.35, 3.55], [4.4, 5.73, 10.41], [4.66, 0.07, 3.93], [0.64, 4.8, 8.17], [4.48, 8.68, 1.7], [8.02, 10.3, 6.1], [6.36, 4.09, 7.33], [2.32, 8.64, 3.73], [0.27, 0.28, 2.57], [6.72, 5.04, 10.1], [5.4, 9.4, 7.0], [0.6, 2.15, 0.34], [4.13, 6.24, 2.75], [4.0, 2.16, 7.09], [5.02, 3.56, 2.44], [8.03, 7.79, 6.16], [8.36, 1.47, 3.78], [9.59, 6.47, 3.0], [9.28, 3.43, 9.97], [7.15, 9.32, 3.28], [8.79, 5.34, 8.06], [0.68, 1.98, 8.24], [2.83, 7.84, 6.31], [3.72, 8.26, 9.53], [1.83, 7.24, 1.08], [2.13, 0.26, 4.9], [8.59, 10.43, 9.0], [0.07, 9.86, 6.99], [2.69, 0.24, 1.4], [2.39, 2.73, 2.8], [0.57, 9.86, 10.27], [9.08, 8.88, 1.12], [4.87, 0.26, 9.52], [5.24, 7.78, 4.75], [9.42, 4.82, 5.33], [0.05, 7.3, 6.34]], "Zn": [[10.42, 3.67, 6.65], [5.42, 4.1, 0.64], [6.76, 9.04, 5.19], [2.37, 3.01, 0.86], [3.06, 0.97, 3.23], [4.18, 0.93, 0.5], [0.7, 3.11, 3.74], [0.14, 6.24, 4.72], [4.77, 2.13, 8.84], [1.98, 8.56, 10.33], [7.77, 2.93, 8.27], [9.9, 0.71, 7.95]]}}, "density": {"method": "The volume that VASP's r²SCAN+rVV10 gave after the learned potential's quench.", "known_error": "It was 4% from the measured density (root mean square) in 45 oxide glasses and dense films.", "g_per_cm3": 5.95}, "thermal_conductivity": {"method": "Calculated by the harmonic theory of Allen and Feldman, in r²SCAN+rVV10 without spin, by our plane-wave PAW DFT code. That relaxed the cell's atoms again at its volume, to 0.003 eV/Å, and found its force constants by perturbation theory, at 500 eV and Γ. They were interpolated to 4×4×4 wavevectors, with the long-ranged forces of the Born charges. A mode's diffusivity sums its couplings to the others by the heat flux, and we gave that sum's delta function a Gaussian's standard deviation of 1 meV, which is four spacings of the lower half of the modes. The modes have Bose–Einstein statistics, and the structure is frozen at every temperature. Anharmonicity, the long free paths of sound waves, any electrons' heat and a film's interfaces are left out.", "known_error": "It usually reads low, and it failed its check on films. For about 55 bulk oxide glasses at room temperature, it gave a median 0.8 of the measured value, and 0.65 to 1.1 for eight in ten. About a quarter of those were measured as diffusivities, which we multiplied by our own heat capacities. For 19 oxide and nitride films the median was 0.8 too, but that range was 0.5 to 1.6, and it predicted the changes between one laboratory's films no better than assuming none. In–Zn and In–Ga–Zn oxides read 0.45 to 0.75, and no oxide of Hf or Zr could be checked. Other temperatures are nearly unchecked, and the cold values can be much lower still, as Si₃N₄'s was at 100 K.", "at_300_k_w_per_m_k": 0.796, "along_x_y_and_z_at_300_k_w_per_m_k": [0.853, 0.714, 0.82], "by_temperature_w_per_m_k": {"100 K": 0.467, "150 K": 0.603, "200 K": 0.693, "250 K": 0.754, "300 K": 0.796, "400 K": 0.847, "500 K": 0.875, "600 K": 0.891}}, "dielectric_response": {"method": "Perturbation theory in r²SCAN+rVV10 by our DFT code, on a shifted 2×2×2 mesh, with the ions' part from the harmonic modes at Γ. One soft mode can dominate that part in a cell.", "known_error": "These weren't themselves checked against measurements. In 356 oxide cells both constants were a median 2% above those of a method in VASP, whose static constant erred by about 25% against measured oxides. That one was 1.6 to 1.8 times too high for five of nine films with much La or Zr, and only 0.4 to 0.6 of the four highest measured constants, those of Nb₂O₅, SrTa₂O₆, LaLuO₃ and a bismuth borate.", "electronic_dielectric_constant": 4.06, "static_dielectric_constant": 13.4, "mean_born_charges_e": {"Ga": 2.9, "In": 3.26, "O": -2.06, "Zn": 2.13}}, "run_times": ["r²SCAN+rVV10 relaxation, perturbation theory with a field and Allen–Feldman sums in our DFT code (99 atoms): 687 s on 16 vCPUs (AMD EPYC)."]}